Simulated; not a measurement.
{"formula": "SrRh3", "space_group": "R-3m", "property": "orbital make-up of the electronic states", "method": {"name": "r²SCAN, with Löwdin's projections of the states", "program": "our DFT code", "known_error": "In our tests on 61 crystals, our DFT code and VASP agreed within 0.05 eV on a centre and 1 point on a share nine times in ten, but another choice of orbitals often changes a share by 10 to 60% of itself, and typically moves a centre by 0.1 eV, or by 0.3 for an early metal's d and 0.7 for a metal's p."}, "notes": ["Our DFT code projects the states on free atoms' orbitals, made orthogonal by Löwdin's method, and our own script averages over energy, so counts and shares are approximate.", "A shell's centre is the mean energy of the middle 80% of its filled states, over all its element's atoms, and its marks are the means around their 10% and 90% points. Its count includes its share of the bonds, so a formally empty shell has one too.", "Energies are from the Fermi level, and states are counted down to −12 eV. A shell may have gaps between its marks, so its centre is a mean and needn't be a level. Weight in a distant band can pull a mark far out, and the centre too.", "Densities of states are of both spins, and are converged to about 5%, except beside narrow peaks and in dips. Those at the Fermi level are averaged over about 0.1 eV, so beside a steep edge they take in its tail.", "The rest of the states lies in shells that aren't named, such as most elements' outer s, or in no orbital, as between the atoms. Most metals' empty p shells aren't projected on, so their neighbours' counts and shares take in part of that weight.", "The empty d shell of Sr is projected on for the shares, and not for the counts.", "The d shell of Sr is wide enough to take in part of the neighbours' states, so its weight at the Fermi level can be too high."], "structure": {"cell": {"a": 5.381, "c": 26.221}, "sites": [["Sr", "3a", 0, 0, 0], ["Sr", "6c", 0, 0, 0.1403], ["Rh", "3b", 0, 0, 0.5], ["Rh", "6c", 0, 0, 0.3312], ["Rh", "18h", 0.1628, 0.8372, 0.4128]], "relaxed_in": "r²SCAN", "starting_structure": "a calculated one from the Alexandria database"}, "values": {"filled_shells": {"Rh 4d": {"electrons_per_atom": 8.4, "centre_eV": -2.21, "lower_mark_eV": -4.2, "upper_mark_eV": -0.4}}, "states_at_the_fermi_level_per_eV_per_atom": 1.01, "mean_states_per_eV_per_atom_in_ranges_from_the_fermi_level": {"−1.5 to 0 eV": 1.67, "−0.3 to 0 eV": 1.38, "0 to 0.3 eV": 0.79, "0 to 1.5 eV": 0.67}, "shares_at_the_fermi_level_percent": {"Rh 4d": 88, "Sr 4d": 5, "the rest": 7}, "states_at_the_fermi_level_per_eV_per_atom_of_its_element": {"Sr 4d": 0.21, "Rh 4d": 1.18}}, "ground_state": {"method": "r²SCAN", "program": "our DFT code", "energy_above_hull_meV_per_atom": 31, "magnetic_order": "none"}, "notes_on_the_results": {"notes": ["Within 1.5 eV of the Fermi level the density of states, per eV and atom and averaged over about 0.1 eV, is highest (2.11) at −0.60 eV. Within 1.5 eV of the Fermi level it is lowest (0.34) at the upper end of that range."]}, "run_times": {"this_property": ["Our DFT code, r²SCAN single point with density of states, 2 runs (12 atoms, 8×8×8 k-mesh, 14×14×14 k-mesh for the density of states): 26 to 58 s each on 16 vCPUs.", "Of these, the runs added for the analysis of the shells (methods run: r²SCAN) used 6.9 vCPU-minutes.", "Of these, the runs added for the analysis of the Fermi level (methods run: r²SCAN) used 15 vCPU-minutes.", "A calculation may also rest on runs that weren't added for it."]}}